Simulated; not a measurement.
{"formula": "CsTmZnS3", "space_group": "Cmcm", "property": "refractive index and optical absorption", "method": {"name": "r²SCAN+rVV10 by independent particles, moved to HSE06's gap, without excitons, local fields, phonons or spin–orbit coupling", "program": "our DFT code", "known_error": "We have no test with 4f electrons held in the core, and in our tests on 54 other crystals with direct gaps over 1.2 eV, it missed the refractive index measured below the gap by 3% on average."}, "notes": ["The 4f electrons of Tm are held in the core, so every transition from or to them is missing, and the real crystal can absorb light below these onsets.", "The onsets share the error of HSE06's gap. In our tests on six semiconductors with 4f electrons in the core, HSE06's gap was narrower than the measured one, mostly an edge of absorption, by 0.35 eV on average and by up to 0.6.", "Coordinates of k are in the reciprocal axes of the conventional cell.", "The remaining notes are on the crystal's structure and ground state.", "Tm is calculated as trivalent, with its 4f electrons held in the core, so their moment and levels are left out. Its PAW file is pslibrary's, regenerated with an added f projector that was set by agreement with VASP.", "Tm's empty 4f level may really lie below the conduction band, and narrow the gap.", "The gap in r²SCAN+rVV10 is usually too narrow, unless a real 4f level lies inside it."], "values": {"refractive_index_at_long_wavelengths": 2.16, "electronic_permittivity": 4.68, "refractive_index_at_589_nm": 2.24, "refractive_index_at_589_nm_by_polarisation": {"along a": 2.27, "along b": 2.17, "along c": 2.29}, "birefringence_at_long_wavelengths": 0.095, "birefringence_at_589_nm": 0.113, "abbe_number": 19, "onset_of_direct_absorption_at_1_per_μm_eV": 3.78, "onset_above_band_gap_eV": 0.11, "onset_of_direct_absorption_at_10_per_μm_eV": 4.49, "direct_absorption_at_589_nm_per_μm": 0, "efficiency_of_an_ideal_solar_cell_0.5_μm_thick_by_direct_absorption_percent": 0.3}, "structure": {"cell": {"a": 3.938, "b": 15.282, "c": 10.377}, "sites": [["Cs", "4c", 0, 0.2609, 0.25], ["Tm", "4a", 0, 0, 0], ["Zn", "4c", 0, 0.5413, 0.25], ["S", "4c", 0, 0.95, 0.25], ["S", "8f", 0, 0.3852, 0.5571]], "relaxed_in": "r²SCAN+rVV10", "starting_structure": "a calculated one from the Alexandria database"}, "ground_state": {"method": "r²SCAN+rVV10", "program": "our DFT code", "energy_above_hull_meV_per_atom": 0, "magnetic_order_without_4f_moments": "none"}, "notes_on_the_results": {"notes": ["Every transition is moved up by 0.61 eV, which makes the least direct gap 3.74 eV, as in HSE06. The band gap in HSE06 is 3.67 eV, and without phonons nothing is absorbed between the two.", "The transition across r²SCAN+rVV10's least direct gap, at the zone-boundary point k = (0, 1, 0), is weak: its Kane energy 2|p|²/m is 0.74 eV, as a mean over polarisations (2.2 along a, 0.00 along b and 0.00 along c). The first transition at that point whose mean Kane energy is 1 eV or more lies 0.84 eV higher.", "Some polarisation reaches 1 per μm at 3.74 eV, and at 3.99 eV all of them do, a spread of 0.25 eV. By axis, it is first reached at 3.74 eV along a, 3.99 eV along b and 3.97 eV along c.", "Up to 11 eV, the mean ε₂, smoothed by 0.1 eV, has peaks of 7.2 at 5.3 eV, 6.7 at 6.1 eV and 6.9 at 7.7 eV."]}, "run_times": {"this_property": ["Our DFT code, HSE06 single point with band energies (12 atoms, 20 k-points, bands at 6 k-points): 2.1 min on 16 vCPUs (Intel Xeon).", "Our DFT code, r²SCAN+rVV10 single point with independent-particle optics (12 atoms, 81 k-points, 117 bands, k·p interpolation between the k-points): 70 s on 4 vCPUs (Intel Xeon).", "Our DFT code, r²SCAN+rVV10 single point with independent-particle optics (12 atoms, 81 k-points, 1 k-point for the optics, 35 empty bands): 47 s on 4 vCPUs (Intel Xeon).", "Together these used 42 vCPU-minutes."]}}